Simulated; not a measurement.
{"formula": "YN", "space_group": "Fm-3m", "property": "relaxed structure and ground state", "method": {"name": "r²SCAN+D3", "program": "dft", "in_general": "The crystal is relaxed with density functional theory in a plane-wave PAW code, using r²SCAN+D3, with spin. That is r²SCAN, a meta-GGA functional, with the D3(BJ) correction for dispersion forces. DFT starts from a learned potential's guess (PET-MAD or PET-OMat) where that lies near the starting structure, and from the starting structure too where the guess goes far. A few collinear magnetic orders are tried wherever a moment survives, and the relaxation keeps the starting symmetry unless such an order lowers it. All this is at 0 K, for perfectly ordered crystals, without zero-point energy, spin–orbit coupling or a Hubbard U. D3 adds an attraction between pairs of atoms, whose strength goes by their elements and their numbers of neighbours. It is used with Becke–Johnson damping and without its three-body term. D4 has one, but its pair terms differ too, since they depend on charges and have other fitted numbers. In the binding between layers, chains or molecules, that difference outweighed the triples in about half of 38 crystals that we compared. For some elements the pairs' strength can change abruptly with the number of neighbours, which put steps of up to 75 meV per atom in the energies of their measured crystals as we scaled the cells. Such steps turned up with Cr, Mn, Fe, Co, Ni, Ge, Mo, Tc, Ru, Pd, In, Sn, W, Re, Tl and Pb, though seldom with some of them."}, "structure": {"cell": {"a": 4.879}, "sites": [["Y", "4a", 0, 0, 0], ["N", "4b", 0.5, 0.5, 0.5]], "relaxed_in": "r²SCAN+D3", "starting_structure": "a measured one from the Crystallography Open Database", "before_relaxation": {"space_group": "Fm-3m", "cell": {"a": 4.894}, "sites": [["Y", "4a", 0, 0, 0], ["N", "4b", 0.5, 0.5, 0.5]]}}, "values": {"volume_Å3_per_atom": 14.52, "density_g_per_cm3": 5.88, "formation_energy_eV_per_atom": -2.035, "band_gap_eV": 0.56, "least_direct_gap_eV": 0.96, "magnetic_order": "none"}, "measured": ["Measured at an unlisted temperature: a = 4.894 Å (High Temperatures-High Pressures 22, 453, 1990; COD 1538753). The relaxed volume is 0.9% smaller."], "notes_on_the_results": {"notes": ["Relaxed YN: space group Fm-3m, 2 atoms in the primitive cell, 14.52 Å³ per atom, 5.88 g/cm³", "Neighbours: Y has 6 N at 2.44 Å and 12 Y at 3.45 Å [YN₆ octahedron]. N has 6 Y at 2.44 Å.", "Formation energy: −2.035 eV per atom, from hcp Y (space group P6_3/mmc, ferromagnetic in r²SCAN+D3, unlike the real metal; the moments lower it by about 40 meV per atom) and N₂ molecules.", "Magnetism: no moments survive from a start with parallel spins.", "Band gap (r²SCAN+D3): 0.56 eV, indirect, from Γ to X. The least direct gap is 0.96 eV, at X."]}, "run_times": {"this_calculation": ["r²SCAN+D3 single point, 3 runs (2 atoms): from 1 s (11×11×11 k-mesh) to 2 s (3,456 k-points) on 4 vCPUs (AMD EPYC), summing to 5 s.", "r²SCAN+D3 relaxation (2 atoms, 9×9×9 k-mesh, 5 steps): 3 s on 4 vCPUs (AMD EPYC).", "r²SCAN+D3 single point with band energies, 2 runs (2 atoms, 9×9×9 k-mesh): 1 s (bands at 5 k-points) and 2 s (bands at 146 k-points) on 4 vCPUs (AMD EPYC).", "s-dftd3, D3 dispersion energies at several volumes (2 atoms): 1 s on 4 vCPUs (AMD EPYC).", "Together these used 48 vCPU-seconds."]}}